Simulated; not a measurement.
{"formula": "ZrNiH", "space_group": "Cmcm", "property": "electric field gradients and quadrupole couplings", "method": {"name": "r²SCAN", "program": "our DFT code", "known_error": "In our tests on 74 crystals, 83 quadrupole couplings of various elements lay typically 10% from the measured ones, and within 25% four times in five, though small ones can be far off."}, "notes": ["The gradients are for atoms at rest. Vzz is the tensor's principal value of largest size. A coupling is the size of eQVzz/h, for the isotope's tabulated quadrupole moment Q (Stone, IAEA, INDC(NDS)-0833, 2021).", "The gradient at Ni is less sure than the known error says. In our repeats of gradients over 0.3 × 10²¹ V/m² that passed our other checks, our DFT code's and VASP's sizes differed by over a quarter at 17 of 48 sites of Ni and 12 of 44 of Ir, against 4% of all others.", "Our tests had no ²H."], "caution": "Some of these results are doubtful; see the notes after them.", "values": {"sites": {"Zr": {"Vzz_1e21_V_per_m2": 4.88, "asymmetry": 0.42, "isotope": "91Zr", "quadrupole_coupling_size_MHz": 20.8, "highest_NQR_line_MHz": 6.03}, "Ni": {"Vzz_1e21_V_per_m2": 5.57, "asymmetry": 0.3, "isotope": "61Ni", "quadrupole_coupling_size_MHz": 21.8, "highest_NQR_line_MHz": 11.1}, "H": {"Vzz_1e21_V_per_m2": 0.2, "asymmetry": 0.82, "Vzz_axis": "along c", "isotope": "2H", "quadrupole_coupling_size_MHz": 0.014, "highest_NQR_line_MHz": 0.013}}}, "structure": {"cell": {"a": 3.354, "b": 10.476, "c": 3.91}, "sites": [["Zr", "4c", 0, 0.1416, 0.25], ["Ni", "4c", 0, 0.4313, 0.25], ["H", "4c", 0, 0.7687, 0.25]], "relaxed_in": "r²SCAN", "starting_structure": "a calculated one from the Materials Project"}, "ground_state": {"method": "r²SCAN", "program": "our DFT code", "energy_above_hull_meV_per_atom": 82, "magnetic_order": "none"}, "notes_on_the_results": {"notes": ["At Zr and Ni, a coarser mesh of k-points may change the gradient by up to a quarter, or by 0.04 × 10²¹ V/m² where it is small.", "Where the asymmetry is near 1, Vzz's sign and axis say little."]}, "run_times": {"this_property": ["Our DFT code, r²SCAN single point with electric field gradients (6 atoms, 5,760 k-points): 13 s on 16 vCPUs (AMD EPYC).", "Our DFT code, r²SCAN single point with electric field gradients (6 atoms, 2,560 k-points): 22 s on 4 vCPUs (AMD EPYC).", "Together these used 4.9 vCPU-minutes."]}}